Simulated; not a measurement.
{"formula": "Sr2Zn2Sn", "space_group": "C2/m", "property": "optical response and colour of a metal", "method": {"name": "r²SCAN", "program": "dft", "known_error": "In our tests on 21 metals, its reflectance near 633 nm missed the measured one by 4 percentage points in the median, but by 19 to 28 in copper, TiN and AuAl₂, and in an earlier test by 38 in VN."}, "notes": ["The spectrum is that of independent particles, without local fields or spin–orbit coupling. The free electrons' damping isn't calculated, but taken as 0.1 eV. The transitions between bands are smeared by 0.1 eV, and their lifetimes, which would smooth peaks and dips, are left out.", "A reflectance is a flat surface's at normal incidence, and the colour is that of its mirror reflection in daylight. They and ε are means over polarisations. The film is free-standing and has that mean ε, and the sunlight is AM1.5G. The sphere is far smaller than the wavelength, and a value for a range is a mean over photon energy. The dip is the lowest clear local minimum from 390 to 750 nm, and its place is only rough.", "The lowest plasmon is taken as the first energy at which ε₁ rises through zero with an ε₂ under 2, or under 5 if that zero is sharp. The strongest peak of energy loss can lie far higher. Over 8 eV ε₁ often grazes zero, so the plasmon can be many eV wide, and another zero could have counted. Its energy hasn't been tested against measurement."], "structure": {"cell": {"a": 11.445, "b": 4.747, "c": 11.766, "beta": 117.27}, "sites": [["Sr", "4i", 0.0235, 0, 0.3426], ["Sr", "4i", 0.1983, 0, 0.1101], ["Zn", "4i", 0.3677, 0, 0.4482], ["Zn", "4i", 0.4952, 0, 0.1073], ["Sn", "4i", 0.2738, 0, 0.6616]], "relaxed_in": "r²SCAN", "starting_structure": "a calculated one from the Alexandria database"}, "values": {"unscreened_plasma_energy_of_free_electrons_eV": 2.42, "least_unscreened_plasma_energy_over_polarisations_eV": 1.65, "polarisation_of_plasmon_and_onset": "in the direction in which the crystal conducts best", "lowest_plasmon_eV": 10.9, "interband_onset_eV": null, "reflectance_percent": {"450 nm": 51, "550 nm": 50, "633 nm": 48, "650 nm": 48}, "permittivity_at_633_nm": {"ε1": 2.4, "ε2": 17}, "dip_in_reflectance": {"wavelength_nm": 630, "reflectance_percent": 48}, "interband_ε2": {"0.5 eV": 36, "0.75 eV": 30, "1 eV": 23, "1.25 eV": 23, "1.5 eV": 21, "2 eV": 16, "3 eV": 12, "5 eV": 4.0}, "colour_CIELAB": {"L*": 76, "a*": -2, "b*": -1, "C*": 2}, "sunlight_absorbed_by_an_opaque_piece_percent": 48, "daylight_through_a_10_nm_film_percent": 27, "width_of_hyperbolic_range_eV": 0.0, "absorption_of_a_small_sphere_in_water_um2_per_um3": {"400 to 700 nm": 17, "700 to 1350 nm": 6.2}, "mean_interband_ε2_from_800_to_2500_nm": 26}, "ground_state": {"method": "r²SCAN", "program": "dft", "energy_above_hull_meV_per_atom": 96, "magnetic_order": "none"}, "notes_on_the_results": {"notes": ["The free electrons' plasma energy is 2.42 eV (3.1 along b, 2.2 at 46° from c and 1.7 at 19° from a). The plasmon is given for light polarised in the direction in which the crystal conducts best. That polarisation's ε₁ first rises through zero at 1.05 eV, but with an ε₂ of 17 that is too damped to count as a plasmon. The lowest zero that is sharp, or has little loss, is the plasmon at 10.90 eV.", "For light polarised in the direction in which the crystal conducts best, the ε₂ of the transitions between bands is already over 1 at 0.3 eV, the lowest energy that is looked at, so no onset is given. A clear window, in which it stays under 1 just above the plasmon, is looked for only where the plasmon lies under 5 eV.", "At 633 nm, by axis, ε is 0.53 + 18i at 48° from c, 2.9 + 19i at 21° from a and 3.8 + 13i along b. Depending on the polarisation, the reflectance runs from 42 to 53%, a contrast of 11 points.", "The absorption of a small sphere of it in water has no strong, clear peak between 0.5 and 5 eV, but rises to 120 μm² per μm³ by 5 eV. The sphere's plasmon needs ε₁ near −3.5 and a small ε₂.", "From 0.3 eV, the lowest energy that is looked at, to 1.04 eV, ε₁ is negative for one polarisation and positive for another, and that is the widest of several such stretches. But to count as hyperbolic it has to be larger in size than ε₂ in both, and no such range is 0.05 eV wide. Within that stretch it comes nearest at 0.41 eV, where ε is −21 + 42i along b and 22 + 45i at 11° from c."]}, "run_times": {"this_property": ["r²SCAN single point with independent-particle optics (10 atoms, 240 k-points, 120-point k-mesh for the optics, 157 bands, k·p interpolation between the k-points): 46 s on 16 vCPUs (AMD EPYC)."]}}